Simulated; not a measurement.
{"formula": "Ba7Ge(BO3)6", "space_group": "R-3", "property": "refractive index and optical absorption", "method": {"name": "r²SCAN by independent particles, moved to HSE06's gap, without excitons, local fields, phonons or spin–orbit coupling", "program": "dft", "known_error": "In our tests on 54 crystals with direct gaps over 1.2 eV, it missed the refractive index measured below the gap by 3% on average, while Abbe numbers were about a quarter too high, and absorption near the edge was often only half the measured."}, "notes": ["The remaining notes are on the crystal's structure and ground state.", "The gap in r²SCAN is typically 20 to 30% too narrow, by our tests."], "structure": {"cell": {"a": 13.019, "c": 9.494}, "sites": [["Ba", "3a", 0, 0, 0], ["Ba", "18f", 0.0362, 0.4694, 0.2989], ["Ge", "3b", 0, 0, 0.5], ["B", "18f", 0.0575, 0.1856, 0.2571], ["O", "18f", 0.0101, 0.2532, 0.212], ["O", "18f", 0.0285, 0.1375, 0.3948], ["O", "18f", 0.0338, 0.8643, 0.1776]], "relaxed_in": "r²SCAN", "starting_structure": "a guess, made by putting other elements into another crystal's structure, and relaxing or resizing it with learned potentials"}, "values": {"refractive_index_at_long_wavelengths": 1.74, "electronic_permittivity": 3.03, "refractive_index_at_589_nm": 1.76, "birefringence_at_long_wavelengths": 0.003, "birefringence_at_589_nm": 0.003, "abbe_number": 58, "onset_of_direct_absorption_at_1_per_μm_eV": 6.37, "onset_above_band_gap_eV": 0.59, "onset_of_direct_absorption_at_10_per_μm_eV": 7.1, "direct_absorption_at_589_nm_per_μm": 0, "efficiency_of_an_ideal_solar_cell_0.5_μm_thick_by_direct_absorption_percent": 0.0}, "ground_state": {"method": "r²SCAN", "program": "dft", "energy_above_hull_meV_per_atom": 9, "magnetic_order": "none"}, "notes_on_the_results": {"notes": ["Every transition is moved up by 1.13 eV, which makes the least direct gap 5.84 eV, as in HSE06. The band gap in HSE06 is 5.78 eV, and without phonons nothing is absorbed between the two.", "The transition across r²SCAN's least direct gap, at Γ, is forbidden or nearly so: its Kane energy 2|p|²/m is under 0.01 eV. The first transition at that point whose mean Kane energy is 1 eV or more lies 0.65 eV higher.", "Direct absorption that is under 1 per μm, but can still matter in a thick piece, begins at the least direct gap of 5.84 eV.", "The polarisations' onsets lie close together: their spread, from where one reaches 1 per μm to where all do, is 0.07 eV.", "Up to 13 eV, the mean ε₂, smoothed by 0.1 eV, has a peak of 3.5 at 10.6 eV.", "The onsets share the error of HSE06's gap. In our tests on crystals other than halides to which it gave 4 to 6 eV, HSE06 missed 14 measured band gaps by 0.4 eV on average, nearly always too narrow, and 28 edges of absorption by as much, either way."]}, "run_times": {"this_property": ["HSE06 single point with band energies (32 atoms, 3×3×3 k-mesh, bands at 4 k-points): 47 s on 16 vCPUs (AMD EPYC).", "r²SCAN single point with independent-particle optics, 2 runs (32 atoms, 54 k-points): 22 s (1 k-point for the optics, 97 empty bands) and 8.3 min (133 empty bands, k·p interpolation between the k-points) on 16 vCPUs (AMD EPYC).", "Together these used 2.5 vCPU-hours."]}}